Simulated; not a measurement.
{"formula": "Mg8AgAu2", "space_group": "Immm", "property": "relaxed structure and formation energy", "method": {"name": "r²SCAN", "program": "our DFT code", "known_error": "On alloys and other crystals with few anions or none in our tests, it missed measured formation enthalpies by 0.05 eV per atom and volumes by 1.5% on average. Its competing phases and elements may have used any of our builds. Put on one zero, their energies agreed within 0.13 meV per atom in nine of ten, but about one magnetic run in fifty ended in another state."}, "notes": ["A learned potential took the relaxation's first steps, and DFT finished it. No distortion of lower symmetry was looked for, except any that an order of spins or orbitals brings, so the crystal may be unstable against one.", "The values with spin–orbit coupling rest on a further run, with no atom moved. All the others leave it out. In our tests on six compounds, our DFT code and VASP differed by 0.01 eV per atom on average in the coupling's effect on the formation energy.", "The hull is built from a list of measured and predicted phases of these elements, in the same method. Most of those were relaxed by a learned potential and then loosely by DFT, which in a few left the potential's cell as it was.", "In our tests the cohesive energies of 22 transition metals missed by 0.4 eV per atom on average, and a compound carries its elements' errors in proportion.", "The states at the Fermi level are averaged over about 0.1 eV.", "A label such as Mg1 counts that element's sites, in the structure's order.", "The formation energy is relative to hcp Mg, fcc Ag and fcc Au.", "Our list of phases has no other structure of this formula, so none was compared."], "values": {"formation_energy_eV_per_atom": -0.321, "energy_above_hull_meV_per_atom": 39, "cohesive_energy_eV_per_atom": 2.45, "band_gap_eV": 0.0, "states_at_fermi_level_per_eV_per_atom": 0.32, "unenhanced_sommerfeld_coefficient_mJ_per_K2_per_mol_of_atoms": 0.76, "density_g_per_cm3": 5.36, "volume_Å3_per_atom": 19.61, "magnetic_order": "none", "formation_energy_with_spin_orbit_eV_per_atom": -0.334, "band_gap_with_spin_orbit_eV": 0.0, "states_at_fermi_level_with_spin_orbit_per_eV_per_atom": 0.32, "dimensions_of_bonding": 3, "is_polar": false, "nearest_neighbours_Å": {"Mg–Au": 2.81, "Mg–Mg": 2.89, "Mg–Ag": 2.92}, "neighbours": {"Mg1": "2 Au at 2.84 Å, 7 Mg (1 at 2.89, 2 at 2.97 and 4 at 3.06 Å) and 2 Ag at 3.19 Å", "Mg2": "8 Mg (2 at 2.96, 2 at 2.97 and 4 at 3.07 Å), 2 Ag at 2.97 Å and 2 Au at 3.07 Å [cuboctahedron]", "Mg3": "3 Au (2 at 2.81 and 1 at 2.85 Å), 1 Ag at 2.92 Å and 8 Mg at 2.96 to 3.28 Å", "Ag": "12 Mg (4 at 2.92, 4 at 2.97 and 4 at 3.19 Å) [cuboctahedron]", "Au": "10 Mg at 2.81 to 3.07 Å"}, "lowest_mixture_of_other_formulas": [{"formula": "Mg3Au", "space_group": "P6_3cm", "share_of_atoms": 0.727, "formation_energy_eV_per_atom": -0.434, "structure_is_from": "the Materials Project"}, {"formula": "Mg2Ag", "space_group": "Fd-3m", "share_of_atoms": 0.273, "formation_energy_eV_per_atom": -0.16, "structure_is_from": "Alexandria"}], "energy_above_that_mixture_meV_per_atom": 39}, "structure": {"cell": {"a": 4.504, "b": 7.418, "c": 12.915}, "sites": [["Mg", "4g", 0, 0.3049, 0], ["Mg", "4i", 0, 0, 0.1494], ["Mg", "8l", 0, 0.2198, 0.3407], ["Ag", "2b", 0, 0.5, 0.5], ["Au", "4j", 0.5, 0, 0.3108]], "relaxed_in": "r²SCAN", "before_relaxation": {"source": "a calculated one from the Alexandria database", "space_group": "Immm", "cell": {"a": 4.498, "b": 7.567, "c": 13.004}, "sites": [["Mg", "4g", 0, 0.3063, 0], ["Mg", "4i", 0, 0, 0.149], ["Mg", "8l", 0, 0.2204, 0.3409], ["Ag", "2b", 0, 0.5, 0.5], ["Au", "4j", 0.5, 0, 0.3102]]}}, "notes_on_the_results": {"notes": ["No moments survive from a start with parallel spins."]}, "run_times": {"relaxation_and_ground_state": ["The learned potential PET-MAD, first guess at the structure, which DFT may not use (11 atoms): 14 s on 4 vCPUs (AMD EPYC).", "Our DFT code, r²SCAN single point, 3 runs (11 atoms): from 8 s (144 k-points, light settings) to 16 s (45 k-points, spin-polarised) on 4 vCPUs (AMD EPYC), summing to 38 s.", "Our DFT code, r²SCAN single point (11 atoms, 480 k-points): 10 s on 16 vCPUs (AMD EPYC).", "Our DFT code, r²SCAN relaxation, 2 runs (11 atoms, 5 steps): 10 s (192 k-points) and 10 s (480 k-points) on 16 vCPUs (AMD EPYC).", "Our DFT code, r²SCAN single point with band energies (11 atoms, 243 k-points, bands at 193 k-points): 14 s on 16 vCPUs (AMD EPYC).", "Our DFT code, r²SCAN single point with density of states (11 atoms, 135 k-points, 1,080-point k-mesh for the density of states): 11 s on 16 vCPUs (AMD EPYC).", "Our DFT code, r²SCAN+SOC single point with density of states (11 atoms, 135 k-points, 1,080-point k-mesh for the density of states): 32 s on 16 vCPUs (AMD EPYC).", "Together these used 27 vCPU-minutes."]}}